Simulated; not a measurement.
{"formula": "Hf5MnFe4", "space_group": "P4/mmm", "property": "magnetic ground state among collinear orders", "method": {"name": "r²SCAN", "program": "dft", "known_error": "On metals of V to Ni other than oxides and halides in our tests, it told rightly whether a magnet has a net moment or is an antiferromagnet in 82 of 96, made strong magnets' net moments 14% too large on average, and gave moments to 13 of 22 that have no magnetic order. Its competing phases and elements may have used any of our builds. Put on one zero, their energies agreed within 0.13 meV per atom in nine of ten, but about one magnetic run in fifty ended in another state."}, "notes": ["The moments are spins alone, and a site's is that within a sphere whose radius is about 0.4 of its atom's shortest bond.", "A label such as Hf3 counts that element's sites, in the structure's order.", "The values with spin–orbit coupling rest on a further run, with no atom moved and the spins started along c. All the others leave it out.", "r²SCAN puts the magnetic metals Cr, Fe and Co too low in energy beside many of their compounds, so one that has been made can seem unstable, most of all where that element is among its competing phases.", "Plain r²SCAN's moments in the antiferromagnetic metals that we tested were about right where the measured ones are large, but 1 to 2 μB too high where those are about 2 μB or less. Plain r²SCAN also gives moments, small or large, to many metals that have no magnetic order."], "caution": "Some of these results are doubtful; see the notes after them.", "structure": {"cell": {"a": 3.163, "c": 15.789}, "sites": [["Hf", "1a", 0, 0, 0], ["Hf", "2g", 0, 0, 0.1962], ["Hf", "2g", 0, 0, 0.3921], ["Mn", "1d", 0.5, 0.5, 0.5], ["Fe", "2h", 0.5, 0.5, 0.0987], ["Fe", "2h", 0.5, 0.5, 0.2962]], "relaxed_in": "r²SCAN", "starting_structure": "a calculated one from the Alexandria database"}, "values": {"magnetic_order": "antiferromagnetic", "kind_of_order_is_decided_in_this_method": true, "net_moment_μB_per_formula_unit": 0.0, "site_moments_μB": {"Hf3": [0.08, -0.08], "Mn": [2.9, -2.9], "Fe1": [1.1, -1.1], "Fe2": [1.15, -1.15]}, "with_spin_orbit": {"sizes_of_spin_moments_μB": {"Mn": 2.95, "Fe": {"from": 1.02, "to": 1.15}}}, "without_it_on_the_same_k_points": {"sizes_of_spin_moments_μB": {"Mn": 2.95, "Fe": {"from": 0.99, "to": 1.15}}}, "list_of_orders": [{"order": "the ground state's order (spins opposed in all of the Fe1–Fe1 pairs at 3.11 Å, all of the Fe1–Fe2 pairs at 3.12 Å, none of the Mn–Mn pairs at 3.16 Å, none of the Fe1–Fe1 pairs at 3.16 Å and all of the Fe2–Mn pairs at 3.22 Å)", "energy_meV_per_magnetic_atom": -27}, {"order": "spins opposed in none of the Fe1–Fe1 pairs at 3.11 Å, all of the Fe1–Fe2 pairs at 3.12 Å, none of the Mn–Mn pairs at 3.16 Å, none of the Fe1–Fe1 pairs at 3.16 Å and all of the Fe2–Mn pairs at 3.22 Å", "energy_meV_per_magnetic_atom": -22}, {"order": "parallel spins on Mn and Fe2 with Fe1 opposed", "energy_meV_per_magnetic_atom": 0}]}, "ground_state": {"method": "r²SCAN", "program": "dft", "energy_above_hull_meV_per_atom": 77}, "notes_on_the_results": {"notes": ["By their coarse meshes of k-points, the list's energies can be several meV off.", "Spins are opposed in all of the Fe1–Fe1 pairs at 3.12 Å and in all of the Fe1–Fe2 pairs at 3.12 Å. The spins form alternating (001) layers, 3.2 Å apart.", "This is the lowest state found from 29 collinear starts. The list's distances and energies, per Mn or Fe atom, are from rougher runs with fewer k-points, on one structure close to the final one. With the two compared states relaxed and with the full k-points, this state lies 18.2 meV per Mn or Fe atom below parallel spins. The list leaves out further states, from +4.7 up."]}}